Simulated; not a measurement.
{"formula": "Fe3Pt12Cu", "space_group": "P4/mmm", "property": "magnetic ground state among collinear orders", "method": {"name": "r²SCAN", "program": "dft", "known_error": "On metals of V to Ni other than oxides and halides in our tests, it told rightly whether a magnet has a net moment or is an antiferromagnet in 82 of 96, made strong magnets' net moments 14% too large on average, and gave moments to 13 of 22 that have no magnetic order. Its competing phases and elements may have used any of our builds. Put on one zero, their energies agreed within 0.13 meV per atom in nine of ten, but about one magnetic run in fifty ended in another state."}, "notes": ["The moments are spins alone, and a site's is that within a sphere whose radius is about 0.4 of its atom's shortest bond.", "A label such as Fe1 counts that element's sites, in the structure's order.", "The values with spin–orbit coupling rest on a further run, with no atom moved and the spins started along c. All the others leave it out.", "Moments that are too large can reverse the polarisation's sign, as they do in iron.", "r²SCAN puts the magnetic metals Cr, Fe and Co too low in energy beside many of their compounds, so one that has been made can seem unstable, most of all where that element is among its competing phases.", "In our tests r²SCAN made most magnetic metals' net moments too large, a few by over half. A weak moment can be several times too large, and even a large one may not be real."], "caution": "Some of these results are doubtful; see the notes after them.", "values": {"magnetic_order": "ferromagnetic", "kind_of_order_is_decided_in_this_method": true, "net_moment_μB_per_formula_unit": 14.17, "magnetisation_T": 0.71, "site_moments_μB": {"Fe1": 3.57, "Fe2": 3.55, "Pt1": 0.42, "Pt2": 0.14, "Pt3": 0.36, "Pt4": 0.41, "Pt5": 0.28, "Cu": -0.04}, "spin_polarisation_at_fermi_level_percent": -7, "with_spin_orbit": {"sizes_of_spin_moments_μB": {"Fe": 3.56, "Pt": {"from": 0.09, "to": 0.41}}, "net_spin_moment_μB_per_formula_unit": 13.88}, "without_it_on_the_same_k_points": {"sizes_of_spin_moments_μB": {"Fe": 3.57, "Pt": {"from": 0.09, "to": 0.43}}, "net_spin_moment_μB_per_formula_unit": 14.04}, "list_of_orders": [{"order": "parallel spins", "energy_meV_per_magnetic_atom": 0}, {"order": "spins opposed in half of the Fe1–Fe1 pairs at 3.89 Å, all of the Fe1–Fe2 pairs at 3.94 Å and all of the Fe2–Fe2 pairs at 7.60 Å", "energy_meV_per_magnetic_atom": 4.8}, {"order": "spins opposed in half of the Fe1–Fe1 pairs at 3.89 Å, all of the Fe1–Fe2 pairs at 3.94 Å and none of the Fe2–Fe2 pairs at 7.60 Å", "energy_meV_per_magnetic_atom": 10.7}, {"order": "spins opposed in all of the Fe1–Fe1 pairs at 3.89 Å, none of the Fe1–Fe2 pairs at 3.94 Å and none of the Fe2–Fe2 pairs at 7.60 Å", "energy_meV_per_magnetic_atom": 31}]}, "structure": {"cell": {"a": 3.887, "c": 15.483}, "sites": [["Fe", "1a", 0, 0, 0], ["Fe", "2g", 0, 0, 0.2545], ["Pt", "1c", 0.5, 0.5, 0], ["Pt", "1d", 0.5, 0.5, 0.5], ["Pt", "2h", 0.5, 0.5, 0.2499], ["Pt", "4i", 0, 0.5, 0.1253], ["Pt", "4i", 0, 0.5, 0.3747], ["Cu", "1b", 0, 0, 0.5]], "relaxed_in": "r²SCAN", "starting_structure": "a calculated one from the Alexandria database"}, "ground_state": {"method": "r²SCAN", "program": "dft", "energy_above_hull_meV_per_atom": 3}, "notes_on_the_results": {"notes": ["By their coarse meshes of k-points, the list's energies can be several meV off.", "The polarisation is averaged over about 0.1 eV, and is negative since it favours the minority spin.", "This is the lowest state found from 16 collinear starts. The list's distances and energies, per Fe, are from rougher runs with fewer k-points, on the structure relaxed from parallel spins. With the two compared states relaxed and with the full k-points, the best other state lies 7.5 meV per Fe higher. The list leaves out further states, from +12.3 up."]}}